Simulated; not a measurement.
{"formula": "Y3As2S", "space_group": "Immm", "property": "electric field gradients and quadrupole couplings", "method": {"name": "r²SCAN", "program": "dft", "known_error": "In our tests on 74 crystals, 83 quadrupole couplings of various elements lay typically 10% from the measured ones, and within 25% four times in five, though small ones can be far off."}, "notes": ["The gradients are for atoms at rest. Vzz is the tensor's principal value of largest size. A coupling is the size of eQVzz/h, for the isotope's tabulated quadrupole moment Q (Stone, IAEA, INDC(NDS)-0833, 2021). A site's number counts its element's sites in the structure's order."], "caution": "Some of these results are doubtful; see the notes after them.", "values": {"sites": {"Y1": {"Vzz_1e21_V_per_m2": 6.45, "asymmetry": 0.02}, "Y2": {"Vzz_1e21_V_per_m2": -3.35, "asymmetry": 0.18}, "As": {"Vzz_1e21_V_per_m2": -0.67, "asymmetry": 0.5, "Vzz_axis": "along a", "isotope": "75As", "quadrupole_coupling_size_MHz": 5.06, "highest_NQR_line_MHz": 2.63}, "S": {"Vzz_1e21_V_per_m2": 0.71, "asymmetry": 0.19, "isotope": "33S", "quadrupole_coupling_size_MHz": 1.18, "highest_NQR_line_MHz": 0.596}}}, "structure": {"cell": {"a": 4.057, "b": 5.728, "c": 12.144}, "sites": [["Y", "2a", 0, 0, 0], ["Y", "4i", 0, 0, 0.3329], ["As", "4j", 0.5, 0, 0.1665], ["S", "2d", 0.5, 0, 0.5]], "relaxed_in": "r²SCAN", "starting_structure": "a calculated one from the Alexandria database"}, "ground_state": {"method": "r²SCAN", "program": "dft", "energy_above_hull_meV_per_atom": 0, "magnetic_order": "none"}, "notes_on_the_results": {"notes": ["At As, a coarser mesh of k-points changes the gradient by 9%.", "By Löwdin's projections, As's p orbital along the axis of Vzz holds 1.36 electrons, and the two across it 1.36 each on average. These counts move charge from anions to cations, so they compare only between sites with like neighbours, and to about 0.03 electron. In our tests an imbalance of under 0.2 electron followed the gradient poorly.", "At Y1, Y2 and S, a coarser mesh of k-points may change the gradient by up to a quarter, or by 0.04 × 10²¹ V/m² where it is small."]}, "run_times": {"this_property": ["r²SCAN single point with electric field gradients, 2 runs (6 atoms): 9 s (1,536 k-points) and 12 s (3,000 k-points) on 16 vCPUs (AMD EPYC).", "r²SCAN single point (6 atoms, 576 k-points): 18 s on 4 vCPUs (AMD EPYC).", "Together these used 6.8 vCPU-minutes."]}}